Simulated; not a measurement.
{"property": "XPS core-level shifts at a defect", "host": "bulk 2H-MoS₂", "formula": "MoS2", "space_group": "P6_3/mmc", "defect": "C on a site of S", "symbol": "C_S(-2)", "charge": -2, "series": ["Core-level shifts of the host's atoms around a guest on a site of S in bulk 2H-MoS₂"], "method": "Every value is calculated by DFT, and not measured, in the plane-wave PAW program VASP 6.6.1. The cell has 120 sites, on the measured lattice (Physical Review B 65, 0921051, 2002), with one mean-value k-point, a cutoff of 410 eV and the PAW files C, Mo_sv and S_GW. The start is the lowest state of this charge in an earlier search of many sites, shapes and spins, in r²SCAN and HSE06. Its relaxation is in the meta-GGA r²SCAN, as a closed shell. That state's bonds, charges and core levels are used to choose at most three atoms, within 5.5 Å of the defect. On that structure, r²SCAN, the screened hybrid HSE06 and the GGA PBEsol give each one's binding energy as the difference of two total energies (ΔSCF), without and with a whole core hole. Its electron leaves the cell, the valence electrons relax, and the atoms and the other core electrons are held. The hole has no spin, and there is no spin–orbit coupling. Such an energy holds a constant of the PAW file, so only its shift is given, from a reference in the same supercell. Our own code aligns each cell with the perfect one by its far atoms' core levels, and takes out the potential of a charged defect's images, as Kumagai and Oba's point charges (Phys. Rev. B 89, 195205) in the crystal's calculated static permittivity. Bader charges are from critic2, with the smooth valence density summed in the whole density's basins, so they can differ from all-electron ones. The warm-ups start from neutral atoms' density, which in a charged cell draws a harmless warning from VASP's mixer (BRMIX).", "definitions": "A positive shift is to a higher binding energy. It's that between two peaks of one sample, with one Fermi level, in the limit of few defects. A defect that moves the Fermi level also moves all the peaks together, which isn't counted. A charged defect's own potential is counted, with no screening by free carriers or by a nearby defect of the other sign. The initial-state part is from the Kohn–Sham core level in the ground state, and the screening part is the rest, which is negative where the electrons screen the hole better than at the reference. The final state is the one that an SCF with a closed shell reached, and there are no satellites, widths or intensities. Few atoms lie beside a dilute defect, so a shift doesn't show that its peak could be seen. A small v is a vacancy.", "lab_check": "This method missed its lab check, whose mark was a mean miss of 25%. On 36 shifts of a host's atom with one or two known bonds changed, r²SCAN's mean miss was 0.63 eV, or 56% of the measured shifts' mean size (59% in HSE06 and 52% in PBEsol). Of the 34 that were measured at 0.3 eV or more, it gave 33 the right sign and 1 almost no shift, but it gave the smaller shift of Si–H in silicon the wrong sign. All are lines of O, C, Si, Ge or As, so no metal's line was checked, and none was measured at a lone defect in a bulk crystal. They are of the same bond at a surface, at an interface or in a film, where its strain, screening and charge differ. Our shift was too large in 13 of the 14 where our defect was charged (mostly O–H), and too small in 15 of the 22 where it was neutral. On 6 shifts between two forms of a guest, mostly in heavily doped or implanted samples, r²SCAN's mean miss was 2.55 eV (89%), with every sign right. Most of that miss is from two shifts in SiO₂ between forms of opposite charge, which it made about 2.5 times too large.", "known_error": "In our tests in r²SCAN, a cell about twice as large moved 35 shifts at 16 charged defects by a mean 0.02 eV (1.5% of their mean size) and at most 0.08, and 12 shifts at 6 neutral ones by a mean 0.04 eV (6%) and at most 0.15, at a deep defect in silicon. A cutoff of 600 eV with harder PAW files for the light elements moved 20 shifts by a mean 0.01 eV (0.7%). Like atoms' core levels in the perfect cells differ by up to 0.04 eV, and mostly by under 0.01, so a shift of under 0.1 eV means little. Searching 61 defects again, with three times the random moves, found a lower state at 7 of their 183 stable charges (4%).", "notes": ["C's own line isn't given, as this defect is the reference for C's other forms in this crystal.", "In our test on one pair of gas molecules, the frozen core of this PAW file for Mo made the Mo 3d shift 7% larger than all-electron ΔSCF's in PySCF.", "In our tests on a few gas molecules, the frozen core of this PAW file for S made S 2p shifts about 6% larger than all-electron ΔSCF's in PySCF."], "lines": [{"line": "Mo 3d", "atom": "Mo2", "which": "the Mo whose bonds the defect changes most, or one of several such, which is on or near a site of its own, 2.0 Å from the nearest part of the defect", "neighbours_in_r²SCAN": "1 C at 2.02 Å and 5 S at 2.42 Å", "Bader_charge_in_r²SCAN_e": 1.31, "against": "the line of Mo in the perfect crystal", "shift_eV": {"r²SCAN": -1.06, "HSE06": -1.09, "PBEsol": -1.03}, "agreement_between_methods": "The three methods agree on the sign. They span 0.06 eV, or 6% of their mean size.", "parts_in_r²SCAN_eV": {"initial_state": -1.1, "screening": 0.04}, "alignment_and_images_included_in_r²SCAN_eV": -0.55, "reference_sites_in_r²SCAN": [{"neighbours": "6 S at 2.40 Å", "Bader_charge_e": 1.26}]}, {"line": "S 2p", "atom": "S5", "which": "of the S at and around the defect, the one with the largest initial-state shift, which is on or near a site of its own, 2.8 Å from the nearest part of the defect", "neighbours_in_r²SCAN": "3 Mo at 2.42 Å and 1 C at 2.76 Å", "Bader_charge_in_r²SCAN_e": -0.65, "against": "the line of S in the perfect crystal", "shift_eV": {"r²SCAN": -1.14, "HSE06": -1.19, "PBEsol": -1.08}, "agreement_between_methods": "The three methods agree on the sign. They span 0.11 eV, or 10% of their mean size.", "parts_in_r²SCAN_eV": {"initial_state": -1.06, "screening": -0.08}, "alignment_and_images_included_in_r²SCAN_eV": -0.56, "reference_sites_in_r²SCAN": [{"neighbours": "3 Mo at 2.40 Å", "Bader_charge_e": -0.63}]}], "structure_in_r²SCAN": {"shape": "One C lies 0.51 Å from a 3-fold site of S, with 3 Mo at 2.02 to 2.03 Å.", "largest_force_eV_per_Å": 0.02, "triplet_above_the_closed_shell_at_this_structure_and_k_point_eV": 0.45, "nearest_and_most_shifted_atoms": {"columns": "atom, x, y and z (Å from the defect's middle), Bader charge (e), and initial-state shift (eV; Mo 3d and S 2p) from its own site in the perfect crystal, or for one of the defect's own atoms from its reference", "rows": ["C1 0.000 0.000 0.000 -0.96 –", "Mo2 1.496 -0.862 -1.055 +1.31 -1.10", "Mo3 0.001 1.726 -1.058 +1.31 -1.10", "Mo4 -1.496 -0.864 -1.059 +1.31 -1.10", "S5 0.000 -0.001 -2.757 -0.65 -1.06", "S6 -1.552 2.711 0.515 -0.67 -0.88", "S7 1.553 2.710 0.516 -0.67 -0.88", "S8 -1.571 -2.700 0.516 -0.67 -0.87", "S9 1.572 -2.701 0.517 -0.67 -0.88", "S10 -3.126 -0.009 0.515 -0.67 -0.88", "S11 3.128 -0.010 0.518 -0.67 -0.88", "Mo12 0.001 -3.651 -1.030 +1.25 -0.74", "Mo13 3.163 1.826 -1.030 +1.25 -0.75", "Mo14 -3.162 1.826 -1.031 +1.25 -0.74", "S15 -1.580 -0.905 3.557 -0.62 -0.34", "S16 1.581 -0.905 3.559 -0.62 -0.33"]}, "primitive_cell_Å": ["3.1690 0.0000 0.0000", "-1.5845 2.7444 0.0000", "0.0000 0.0000 12.3240"], "supercell_matrix": [[4, 0, 0], [0, -1, -1], [3, 5, 0]], "nearest_image_Å": 12.7}, "run_times": ["r²SCAN relaxation in VASP, with core levels and a triplet's single point (120 atoms): 680 s on 16 vCPUs (AMD EPYC).", "r²SCAN relaxation of the perfect cell in VASP, with core levels (120 atoms): 295 s on 16 vCPUs (AMD EPYC).", "r²SCAN single point in VASP, and its Bader charges in critic2, 2 runs (120 atoms): 277 to 639 s each on 16 vCPUs (AMD EPYC).", "r²SCAN single points without a core hole and with each, in VASP, from a semilocal warm-up, 3 runs (120 atoms): 505 to 836 s each on 16 vCPUs (AMD EPYC, Intel Xeon).", "HSE06 single point without a core hole, in VASP, from a semilocal warm-up, 2 runs (120 atoms): 1,136 to 1,389 s each on 16 vCPUs (AMD EPYC).", "HSE06 single point with a core hole, in VASP, from a semilocal warm-up, 4 runs (120 atoms): 1,274 to 1,868 s each on 16 vCPUs (AMD EPYC, Intel Xeon).", "PBEsol single points without a core hole and with each, in VASP, from a semilocal warm-up, 3 runs (120 atoms): 191 to 515 s each on 16 vCPUs (AMD EPYC, Intel Xeon).", "PBEsol single point without a core hole, in VASP, from a semilocal warm-up (120 atoms): 118 s on 16 vCPUs (AMD EPYC)."]}